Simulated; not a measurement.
{"formula": "Ba2Mg4InGa3", "space_group": "P-4m2", "property": "relaxed structure and formation energy", "method": {"name": "r²SCAN", "program": "dft", "known_error": "On alloys and other crystals with few anions or none in our tests, it missed measured formation enthalpies by 0.05 eV per atom and volumes by 1.5% on average. Its competing phases and elements may have used any of our builds. Put on one zero, their energies agreed within 0.13 meV per atom in nine of ten, but about one magnetic run in fifty ended in another state."}, "notes": ["A learned potential took the relaxation's first steps, and DFT finished it. No distortion of lower symmetry was looked for, except any that an order of spins or orbitals brings, so the crystal may be unstable against one.", "The hull is built from a list of measured and predicted phases of these elements, in the same method. Most of those were relaxed by a learned potential and then loosely by DFT, which in a few left the potential's cell as it was.", "The states at the Fermi level are averaged over about 0.1 eV.", "A label such as Mg1 counts that element's sites, in the structure's order.", "Our list of phases has no other structure of this formula, so none was compared."], "structure": {"cell": {"a": 4.773, "c": 11.823}, "sites": [["Ba", "2g", 0, 0.5, 0.2462], ["Mg", "1a", 0, 0, 0], ["Mg", "1b", 0.5, 0.5, 0], ["Mg", "2g", 0, 0.5, 0.6377], ["In", "1c", 0.5, 0.5, 0.5], ["Ga", "1d", 0, 0, 0.5], ["Ga", "2g", 0, 0.5, 0.8718]], "relaxed_in": "r²SCAN", "before_relaxation": {"source": "a calculated one from the Alexandria database", "space_group": "P-4m2", "cell": {"a": 4.796, "c": 11.916}, "sites": [["Ba", "2g", 0, 0.5, 0.2456], ["Mg", "1a", 0, 0, 0], ["Mg", "1b", 0.5, 0.5, 0], ["Mg", "2g", 0, 0.5, 0.639], ["In", "1c", 0.5, 0.5, 0.5], ["Ga", "1d", 0, 0, 0.5], ["Ga", "2g", 0, 0.5, 0.8722]]}}, "values": {"formation_energy_eV_per_atom": -0.326, "energy_above_hull_meV_per_atom": 71, "cohesive_energy_eV_per_atom": 2.51, "band_gap_eV": 0.0, "states_at_fermi_level_per_eV_per_atom": 0.55, "unenhanced_sommerfeld_coefficient_mJ_per_K2_per_mol_of_atoms": 1.29, "density_g_per_cm3": 4.29, "volume_Å3_per_atom": 26.93, "magnetic_order": "none", "dimensions_of_bonding": 3, "is_polar": false, "nearest_neighbours_Å": {"Mg–Ga": 2.77, "Mg–In": 2.89, "Ba–Mg": 3.64}, "neighbours": {"Ba": "8 Mg (4 at 3.64 and 4 at 3.76 Å), 6 Ga (4 at 3.65 and 2 at 3.83 Å) and 2 In at 3.83 Å", "Mg1 and Mg2": "4 Ga at 2.83 Å, 4 Mg at 3.38 Å and 4 Ba at 3.76 Å [distorted cuboctahedron]", "Mg3": "3 Ga (1 at 2.77 and 2 at 2.89 Å), 2 In at 2.89 Å and 4 Ba at 3.64 Å", "In": "4 Mg at 2.89 Å, 4 Ga at 3.38 Å and 4 Ba at 3.83 Å [distorted cuboctahedron]", "Ga1": "4 Mg at 2.89 Å, 4 In at 3.38 Å and 4 Ba at 3.83 Å [distorted cuboctahedron]", "Ga2": "5 Mg (1 at 2.77 and 4 at 2.83 Å) and 4 Ba at 3.65 Å"}, "lowest_mixture_of_other_formulas": [{"formula": "BaMg2Ga2", "space_group": "I4/mmm", "share_of_atoms": 0.75, "formation_energy_eV_per_atom": -0.389, "structure_is_from": "OQMD"}, {"formula": "BaMg2In2", "space_group": "I4/mmm", "share_of_atoms": 0.25, "formation_energy_eV_per_atom": -0.421, "structure_is_from": "the Materials Project"}], "energy_above_that_mixture_meV_per_atom": 71}, "notes_on_the_results": {"notes": ["The formation energy is relative to bcc Ba, hcp Mg, tetragonal In and α-Ga.", "No lower state came from starting with parallel or opposed spins."]}, "run_times": {"relaxation_and_ground_state": ["The learned potential PET-MAD, first guess at the structure, which DFT may not use (10 atoms): 11 s on 4 vCPUs (Intel Xeon).", "r²SCAN single point, 7 runs (10 atoms): from 11 s (128 k-points, light settings) to 32 s (128 k-points, spin-polarised, light settings) on 4 vCPUs (AMD EPYC), summing to 2.8 min.", "r²SCAN single point, 3 runs (20 atoms, 64 k-points, spin-polarised, light settings): 15 to 22 s each on 16 vCPUs (AMD EPYC), summing to 54 s.", "r²SCAN relaxation (10 atoms, 144 k-points, 4 steps): 9 s on 16 vCPUs (AMD EPYC).", "r²SCAN single point with band energies (10 atoms, 192 k-points, bands at 104 k-points): 14 s on 16 vCPUs (AMD EPYC).", "Together these used 32 vCPU-minutes."]}}